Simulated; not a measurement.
{"material": "amorphous Hf₀.₆Ta₀.₄O₁.₃₄N₀.₅₇ on Si", "family": "amorphous insulators on silicon, germanium and other cubic channels", "design": {"channel": "Si", "host": "Hf", "guest": "Ta", "share": 0.4, "nitrogen": 0.3}, "what": "one cell of amorphous Hf₀.₆Ta₀.₄O₁.₃₄N₀.₅₇", "formula": "Hf21Ta14N20O47", "method": "Quenched from the melt with the learned potential PET-MAD, which also gave the vibrations, and relaxed with its cell in r²SCAN (our DFT code). The gap with vibrations is from one snapshot, so its difference from the gap at rest is noisy. A gap is at Γ. It passes over one filled level for every 20 anions, and up to as many empty ones that are spread over fewer than ten atoms. The optical permittivity is from r²SCAN in VASP.", "check_against_measurements": {"summary": "This method failed its check, against internal photoemission from one group on 12 channels and photoemission from seven groups on silicon. Between channels, a change in the insulator's conduction edge over the channel's valence edge was 0.68 eV off (root mean square), where 0.5 was allowed and predicting no change gives 0.70. A change of insulator was 0.69 eV off for electrons, against 0.64, and 0.87 for holes, against 0.92. Without silica, both were about twice as far off as predicting no change. Against internal photoemission, the conduction edges of insulators other than silica lay 0.5 eV too low on silicon, on average, and 0.5 eV too high on germanium. Barriers for holes were 0.7 eV too high on average, and Al₂O₃'s and HfO₂'s on silicon 0.9 to 2.3 eV too high. Nine of the alloy channels weren't compared, SiGe among them. The channel's gap, which the barrier for electrons subtracts, is unchecked, as are the density, the permittivity and the bonds.", "properties": {}}, "caveats": ["By our own rule, a cell is partly crystallised if its cations' strongest Bragg peak is over half a perfect crystal's. Glassy ones have 0.15 to 0.4 of it, and some lie between.", "The hybrid's gaps of these glasses can miss those of real films by about 2 eV either way. Silica's is 9.9 eV against a measured 8.9 (Afanas'ev and Stesmans, 2000)."], "quench_ps": 13.8, "partly_crystallised": false, "density_g_cm3": 8.59, "optical_permittivity_zz": 4.992, "gap_ev": {"r2scan": 3.014, "hse06": 3.817, "dielectric_dependent_pbe0": 4.184, "dielectric_dependent_pbe0_with_vibrations": 4.133}, "cations": {"Hf": {"anions_around": 6.19, "median_bond_angstrom": 2.122}, "Ta": {"anions_around": 5.286, "median_bond_angstrom": 1.978}}, "largest_force_left_ev_angstrom": 0.067, "structure_from_learned_potential": {"lattice_angstrom": [[11.218, 0.0, 0.0], [0.0, 11.218, 0.0], [0.0, 0.0, 11.218]], "sites_fractional": [["N", 0.786, 0.4022, 0.4318], ["Hf", 0.7013, 0.5814, 0.5016], ["Hf", 0.8162, 0.9725, 0.8094], ["O", 0.7298, 0.9368, 0.3909], ["Hf", 0.6101, 0.335, 0.3799], ["O", 0.4537, 0.4612, 0.8396], ["O", 0.7695, 0.7085, 0.8807], ["Hf", 0.5912, 0.4339, 0.7306], ["O", 0.4702, 0.9195, 0.5075], ["O", 0.5994, 0.6276, 0.6861], ["Hf", 0.3604, 0.935, 0.6453], ["O", 0.5344, 0.1729, 0.3662], ["O", 0.49, 0.8709, 0.746], ["O", 0.9698, 0.9704, 0.6989], ["Ta", 0.2315, 0.6441, 0.5968], ["Hf", 0.2145, 0.1491, 0.4798], ["O", 0.2988, 0.0492, 0.3426], ["N", 0.4726, 0.4423, 0.3449], ["Hf", 0.119, 0.3824, 0.7037], ["N", 0.3626, 0.7155, 0.2171], ["O", 0.7377, 0.4794, 0.832], ["Hf", 0.8901, 0.0196, 0.3523], ["N", 0.5369, 0.2432, 0.7309], ["O", 0.2085, 0.5575, 0.7738], ["N", 0.4367, 0.9109, 0.0014], ["O", 0.1736, 0.9712, 0.5982], ["O", 0.893, 0.2793, 0.016], ["O", 0.9964, 0.209, 0.8115], ["O", 0.5909, 0.7107, 0.4367], ["O", 0.6722, 0.2822, 0.9464], ["Ta", 0.0076, 0.5751, 0.0776], ["Ta", 0.8548, 0.2926, 0.5386], ["Ta", 0.5989, 0.1559, 0.8669], ["N", 0.5126, 0.9267, 0.2474], ["O", 0.5901, 0.4398, 0.5483], ["O", 0.1619, 0.4938, 0.5585], ["O", 0.2764, 0.6741, 0.9594], ["Ta", 0.5947, 0.945, 0.0624], ["N", 0.0364, 0.7174, 0.6934], ["Hf", 0.8277, 0.4786, 0.2624], ["O", 0.4302, 0.164, 0.9103], ["O", 0.1348, 0.1, 0.9596], ["N", 0.2486, 0.5359, 0.3156], ["O", 0.0088, 0.9609, 0.1998], ["O", 0.737, 0.8524, 0.7031], ["Ta", 0.6137, 0.7637, 0.7798], ["Hf", 0.7411, 0.2225, 0.117], ["O", 0.779, 0.6192, 0.3443], ["O", 0.762, 0.3268, 0.6717], ["Ta", 0.1434, 0.7214, 0.8325], ["Hf", 0.0744, 0.2779, 0.9726], ["O", 0.5737, 0.5858, 0.1342], ["Ta", 0.3614, 0.2228, 0.7334], ["Ta", 0.5817, 0.8689, 0.3966], ["N", 0.1184, 0.4518, 0.033], ["Hf", 0.324, 0.4305, 0.4589], ["O", 0.5575, 0.7058, 0.9335], ["O", 0.0686, 0.7094, 0.1743], ["Ta", 0.4551, 0.0863, 0.2487], ["Ta", 0.3348, 0.792, 0.0686], ["N", 0.2346, 0.2933, 0.3742], ["N", 0.9772, 0.4418, 0.8097], ["N", 0.5814, 0.1104, 0.1119], ["N", 0.0152, 0.6931, 0.9449], ["Ta", 0.4234, 0.5384, 0.213], ["Hf", 0.179, 0.3911, 0.2178], ["O", 0.01, 0.3278, 0.566], ["O", 0.1434, 0.8869, 0.8772], ["Hf", 0.1992, 0.7021, 0.3024], ["O", 0.3259, 0.1279, 0.1347], ["Hf", 0.3087, 0.0464, 0.9746], ["Hf", 0.8372, 0.3189, 0.8422], ["O", 0.3369, 0.3516, 0.6255], ["Hf", 0.3011, 0.4698, 0.9263], ["Hf", 0.104, 0.0678, 0.7716], ["Hf", 0.0372, 0.8677, 0.0453], ["N", 0.8347, 0.5629, 0.0843], ["N", 0.2325, 0.3137, 0.8501], ["N", 0.1688, 0.7553, 0.4762], ["O", 0.3734, 0.5993, 0.5373], ["Hf", 0.884, 0.5992, 0.7811], ["O", 0.2765, 0.7757, 0.7075], ["N", 0.2162, 0.9087, 0.1053], ["Ta", 0.0484, 0.8499, 0.5764], ["N", 0.6504, 0.9815, 0.9045], ["N", 0.6946, 0.3553, 0.2196], ["O", 0.8411, 0.1386, 0.4786], ["O", 0.8233, 0.1124, 0.221], ["Hf", 0.157, 0.0696, 0.2201], ["O", 0.1663, 0.1974, 0.6555], ["O", 0.9446, 0.8719, 0.4557], ["O", 0.8299, 0.5964, 0.617], ["O", 0.2946, 0.0483, 0.7869], ["O", 0.0085, 0.4736, 0.2395], ["O", 0.7043, 0.8129, 0.1093], ["O", 0.9145, 0.9493, 0.9523], ["Ta", 0.6923, 0.662, 0.0391], ["O", 0.7682, 0.142, 0.7935], ["O", 0.1085, 0.2308, 0.1509], ["N", 0.3442, 0.4355, 0.1074], ["O", 0.368, 0.1151, 0.5894], ["O", 0.0706, 0.0896, 0.382]]}, "structure_after_r2scan": {"lattice_angstrom": [[11.284, 0.124, 0.273], [0.124, 11.188, 0.148], [0.273, 0.148, 11.208]], "sites_fractional": [["N", 0.7833, 0.3985, 0.433], ["Hf", 0.705, 0.5797, 0.5007], ["Hf", 0.8177, 0.9697, 0.8128], ["O", 0.7321, 0.9342, 0.3938], ["Hf", 0.607, 0.3323, 0.3843], ["O", 0.4511, 0.4629, 0.8352], ["O", 0.7751, 0.7138, 0.8749], ["Hf", 0.5956, 0.4329, 0.7331], ["O", 0.472, 0.9222, 0.5033], ["O", 0.6106, 0.6318, 0.6838], ["Hf", 0.361, 0.9379, 0.6449], ["O", 0.5328, 0.1737, 0.3529], ["O", 0.4879, 0.8687, 0.7416], ["O", 0.9745, 0.9776, 0.7044], ["Ta", 0.2329, 0.6454, 0.5969], ["Hf", 0.2131, 0.1479, 0.4815], ["O", 0.301, 0.0481, 0.3421], ["N", 0.4706, 0.4388, 0.3425], ["Hf", 0.117, 0.3792, 0.701], ["N", 0.3645, 0.71, 0.2076], ["O", 0.7371, 0.4849, 0.8351], ["Hf", 0.8887, 0.0212, 0.3578], ["N", 0.5404, 0.2429, 0.7371], ["O", 0.2065, 0.5604, 0.7729], ["N", 0.4345, 0.907, 0.0031], ["O", 0.1785, 0.9747, 0.5971], ["O", 0.8898, 0.2807, 0.0223], ["O", 0.9998, 0.2139, 0.8187], ["O", 0.5917, 0.7091, 0.4349], ["O", 0.6697, 0.2885, 0.9489], ["Ta", 0.0096, 0.5778, 0.0809], ["Ta", 0.8564, 0.2932, 0.5418], ["Ta", 0.5992, 0.1556, 0.881], ["N", 0.5173, 0.928, 0.2451], ["O", 0.5901, 0.4415, 0.5512], ["O", 0.1599, 0.4984, 0.5608], ["O", 0.2765, 0.6709, 0.9517], ["Ta", 0.5906, 0.9353, 0.0581], ["N", 0.0346, 0.7226, 0.6985], ["Hf", 0.8282, 0.4727, 0.2615], ["O", 0.4254, 0.1629, 0.9102], ["O", 0.1319, 0.0976, 0.9673], ["N", 0.2455, 0.5348, 0.3128], ["O", 0.0065, 0.9667, 0.2068], ["O", 0.7427, 0.8578, 0.699], ["Ta", 0.6175, 0.7688, 0.7752], ["Hf", 0.7367, 0.2219, 0.1192], ["O", 0.7784, 0.6161, 0.3374], ["O", 0.7644, 0.3282, 0.6792], ["Ta", 0.1416, 0.7224, 0.8352], ["Hf", 0.0734, 0.2778, 0.9776], ["O", 0.5739, 0.5728, 0.1242], ["Ta", 0.366, 0.2234, 0.7331], ["Ta", 0.5856, 0.8678, 0.3935], ["N", 0.1184, 0.4532, 0.0308], ["Hf", 0.3185, 0.4313, 0.4557], ["O", 0.5618, 0.706, 0.9302], ["O", 0.0677, 0.7098, 0.18], ["Ta", 0.4526, 0.086, 0.2447], ["Ta", 0.3288, 0.7868, 0.0617], ["N", 0.2356, 0.2941, 0.3742], ["N", 0.9757, 0.4454, 0.8068], ["N", 0.5804, 0.108, 0.0915], ["N", 0.0167, 0.7042, 0.9549], ["Ta", 0.4228, 0.532, 0.2061], ["Hf", 0.1802, 0.3907, 0.2183], ["O", 0.0103, 0.3281, 0.5637], ["O", 0.1471, 0.8886, 0.8817], ["Hf", 0.1984, 0.704, 0.3005], ["O", 0.3245, 0.1246, 0.1322], ["Hf", 0.3075, 0.0437, 0.9744], ["Hf", 0.8374, 0.3216, 0.8484], ["O", 0.3355, 0.3519, 0.6233], ["Hf", 0.297, 0.4697, 0.9239], ["Hf", 0.1046, 0.069, 0.7772], ["Hf", 0.0358, 0.8736, 0.0502], ["N", 0.8388, 0.5597, 0.082], ["N", 0.2313, 0.3125, 0.8493], ["N", 0.1698, 0.758, 0.475], ["O", 0.3726, 0.5986, 0.5293], ["Hf", 0.8824, 0.6004, 0.7686], ["O", 0.2723, 0.779, 0.7014], ["N", 0.2136, 0.9057, 0.1104], ["Ta", 0.053, 0.8549, 0.5789], ["N", 0.6441, 0.9748, 0.8966], ["N", 0.6938, 0.3544, 0.2241], ["O", 0.8405, 0.14, 0.4849], ["O", 0.8131, 0.1109, 0.2271], ["Hf", 0.1569, 0.0683, 0.2235], ["O", 0.1642, 0.197, 0.656], ["O", 0.9445, 0.8769, 0.4675], ["O", 0.8383, 0.5911, 0.6052], ["O", 0.2952, 0.05, 0.7877], ["O", 0.0084, 0.4732, 0.2417], ["O", 0.6993, 0.8013, 0.1053], ["O", 0.9111, 0.9507, 0.9568], ["Ta", 0.6958, 0.6533, 0.0313], ["O", 0.7739, 0.1427, 0.8098], ["O", 0.1078, 0.2324, 0.156], ["N", 0.3421, 0.4323, 0.1053], ["O", 0.3706, 0.1191, 0.5885], ["O", 0.0717, 0.0893, 0.3868]]}, "run_times": ["r²SCAN and HSE06 on the channel's crystal in our DFT code (8 atoms): 26 s on 16 vCPUs (Intel Xeon).", "melt, quench and vibrations of the glass with PET-MAD, 6 runs (102 atoms): 3,361 to 5,894 s each on 4 vCPUs (AMD EPYC).", "r²SCAN relaxation of the glass in our DFT code, 6 runs (102 atoms): 476 to 1,378 s each on 16 vCPUs (Intel Xeon).", "levels of the glass in our DFT code, once with HSE06 and twice with dielectric-dependent PBE0, 6 runs (102 atoms): 443 to 1,097 s each on 16 vCPUs (AMD EPYC, Intel Xeon).", "melt and quench of the insulator on the channel with PET-MAD, 10 runs (218 atoms): 842 to 1,650 s each on 16 vCPUs (AMD EPYC, Intel Xeon).", "r²SCAN relaxation of the stack in our DFT code, 10 runs (218 atoms): 162 to 438 s each on 16 vCPUs (AMD EPYC, Intel Xeon)."]}